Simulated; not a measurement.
{"formula": "ScGe", "space_group": "Immm", "property": "plasma frequency and Fermi velocity", "method": {"name": "r²SCAN", "program": "The DFT code and BoltzTraP2 26.3.1", "known_error": "In our tests on 28 metals, its plasma frequencies missed the measured ones by 13% in the median and were mostly too high, most of all in the magnets Fe and FeSn, at 1.7 and 2.6 times the measured."}, "notes": ["BoltzTraP2 interpolated the bands from 278 irreducible k-points. The sums over the Fermi surface are at 300 K, without spin–orbit coupling. The plasma frequency is Drude's, unscreened. All electrons are taken to have one mean free path λ, which isn't calculated. Correlations that make electrons heavier are left out."], "structure": {"cell": {"a": 3.942, "b": 3.939, "c": 14.906}, "sites": [["Sc", "2a", 0, 0, 0], ["Sc", "4j", 0.5, 0, 0.1746], ["Ge", "2c", 0.5, 0.5, 0], ["Ge", "4j", 0.5, 0, 0.3586]], "relaxed_in": "r²SCAN", "starting_structure": "a calculated one from the Alexandria database"}, "values": {"plasma_frequency_eV": 3.05, "rms_fermi_velocity_1e5_m_per_s": 3.59, "resistivity_times_mean_free_path_1e-16_ohm_m2": 19.9, "lowest_plasma_frequency_eV": 2.15, "highest_plasma_frequency_eV": 3.77, "resistivity_times_mean_free_path_along_best_axis_1e-16_ohm_m2": 13.2, "resistivity_times_mean_free_path_along_worst_axis_1e-16_ohm_m2": 38.9}, "ground_state": {"method": "r²SCAN", "program": "dft", "energy_above_hull_meV_per_atom": 112, "magnetic_order": "none"}, "notes_on_the_results": {"notes": ["The plasma frequency is 3.77 eV along a, 3.02 along b and 2.15 along c, with a root mean square of 3.05. On their own k-mesh, these sums have 0.53 states per eV and atom at the Fermi level.", "The resistivity times λ is 13.2 × 10⁻¹⁶ Ω m² along a, 20.1 along b and 38.9 along c, with a harmonic mean of 19.9.", "The remaining notes are on the crystal's structure and ground state.", "The crystal lies 112 meV per atom above another structure of this formula, one from the Materials Project in space group Cmcm."]}, "run_times": {"this_property": ["r²SCAN single point with band energies (6 atoms, 384 k-points, bands at 130 k-points): 21 s on 4 vCPUs (Intel Xeon).", "r²SCAN single point with band energies, 2 runs (6 atoms, 384 k-points): 9 s (bands at 278 k-points) and 11 s (bands at 320 k-points) on 16 vCPUs (Intel Xeon).", "BoltzTraP2, band interpolation and Boltzmann transport, 2 runs (6 atoms, 5 bands): 4 s (130 irreducible k-points) and 4 s (278 irreducible k-points) on 4 vCPUs (AMD EPYC).", "Together these used 7.3 vCPU-minutes."]}}